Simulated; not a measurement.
{"formula": "Eu2RuRh4B4", "space_group": "Fmmm", "property": "relaxed structure and formation energy", "method": {"name": "r²SCAN", "program": "dft", "known_error": "On alloys and other crystals with few anions or none in our tests, it missed measured formation enthalpies by 0.05 eV per atom and volumes by 1.5% on average. Its competing phases and elements may have used any of our builds. Put on one zero, their energies agreed within 0.13 meV per atom in nine of ten, but about one magnetic run in fifty ended in another state."}, "notes": ["A learned potential took the relaxation's first steps, and DFT finished it. No distortion of lower symmetry was looked for, except any that an order of spins or orbitals brings, so the crystal may be unstable against one.", "The hull is built from a list of measured and predicted phases of these elements, in the same method. Most of those were relaxed by a learned potential and then loosely by DFT, which in a few left the potential's cell as it was.", "In our tests the cohesive energies of 22 transition metals missed by 0.4 eV per atom on average, and a compound carries its elements' errors in proportion.", "The states at the Fermi level are averaged over about 0.1 eV.", "A label such as Rh1 counts that element's sites, in the structure's order.", "Our list of phases has no other structure of this formula, so none was compared.", "r²SCAN puts Eu's filled 4f levels too high, which narrows the gap of a compound of divalent Eu or closes it, and its volume can be 5% too small. It also binds trivalent Eu too weakly, by about 0.6 eV for each Eu atom beyond its usual error, in our test against measurement.", "r²SCAN can choose the wrong magnetic order in a metal."], "structure": {"cell": {"a": 5.468, "b": 9.994, "c": 11.203}, "sites": [["Eu", "8i", 0, 0, 0.3569], ["Ru", "4a", 0, 0, 0], ["Rh", "8e", 0.25, 0.25, 0], ["Rh", "8f", 0.25, 0.25, 0.25], ["B", "16m", 0, 0.1592, 0.1298]], "relaxed_in": "r²SCAN", "before_relaxation": {"source": "a calculated one, made by putting other elements into a structure from the Materials Project or the Crystallography Open Database and relaxing it with the learned potential PET-OMat", "space_group": "Fmmm", "cell": {"a": 5.505, "b": 10.056, "c": 11.246}, "sites": [["Eu", "8i", 0, 0, 0.3554], ["Ru", "4a", 0, 0, 0], ["Rh", "8e", 0.25, 0.25, 0], ["Rh", "8f", 0.25, 0.25, 0.25], ["B", "16m", 0, 0.1606, 0.129]]}}, "values": {"formation_energy_eV_per_atom": -0.647, "energy_above_hull_meV_per_atom": 9, "cohesive_energy_eV_per_atom": 5.85, "band_gap_eV": 0.0, "states_at_fermi_level_per_eV_per_atom": 0.63, "unenhanced_sommerfeld_coefficient_mJ_per_K2_per_mol_of_atoms": 1.49, "density_g_per_cm3": 9.33, "volume_Å3_per_atom": 13.91, "magnetic_order": "ferromagnetic", "kind_of_order_is_decided_in_this_method": true, "net_moment_μB_per_formula_unit": 13.12, "dimensions_of_bonding": 3, "is_polar": false, "nearest_neighbours_Å": {"Rh–B": 2.12, "Ru–B": 2.16, "Eu–B": 3.0}, "neighbours": {"Eu": "8 B (2 at 3.00, 4 at 3.17 and 2 at 3.41 Å), 8 Rh (4 at 3.09 and 4 at 3.27 Å), 2 Ru at 3.17 Å and 3 Eu (1 at 3.21 and 2 at 3.64 Å)", "Ru": "4 B at 2.16 Å, 4 Rh at 2.85 Å and 4 Eu at 3.17 Å", "Rh1": "4 B at 2.19 Å, 4 Rh (2 at 2.73 and 2 at 2.80 Å), 2 Ru at 2.85 Å and 4 Eu at 3.27 Å", "Rh2": "4 B at 2.12 Å, 4 Rh (2 at 2.73 and 2 at 2.80 Å) and 4 Eu at 3.09 Å", "B": "4 Rh (2 at 2.12 and 2 at 2.19 Å), 1 Ru at 2.16 Å and 3 Eu (1 at 3.00 and 2 at 3.17 Å)"}, "lowest_mixture_of_other_formulas": [{"formula": "Eu2Rh5B4", "space_group": "Fmmm", "share_of_atoms": 0.5, "formation_energy_eV_per_atom": -0.71, "structure_is_from": "the Materials Project"}, {"formula": "Eu2Ru2Rh3B4", "space_group": "Fmmm", "share_of_atoms": 0.5, "formation_energy_eV_per_atom": -0.602, "structure_is_by_analogy": true}], "energy_above_that_mixture_meV_per_atom": 9}, "notes_on_the_results": {"notes": ["The formation energy is relative to distorted bcc Eu (antiferromagnetic in r²SCAN), hcp Ru, fcc Rh and α-rhombohedral B."]}, "run_times": {"relaxation_and_ground_state": ["r²SCAN single point, 4 runs (11 atoms, spin-polarised): from 8 s (60 k-points) to 14 s (240 k-points, light settings) on 4 vCPUs (AMD EPYC), summing to 45 s.", "r²SCAN single point, 13 runs (spin-polarised): from 8 s (22 atoms, 120 k-points, light settings) to 68 s (44 atoms, 192 k-points) on 16 vCPUs, summing to 5.5 min.", "r²SCAN relaxation, 3 runs (spin-polarised, 5 steps): from 11 s (11 atoms, 256 k-points) to 1.9 min (44 atoms, 192 k-points) on 16 vCPUs (AMD EPYC), summing to 2.7 min.", "r²SCAN single point with band energies (11 atoms, 768 k-points, bands at 258 k-points, spin-polarised): 44 s on 16 vCPUs (Intel Xeon).", "Together these used 2.4 vCPU-hours."]}}